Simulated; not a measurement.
{"material": "amorphous Ti₀.₇Ba₀.₃O₁.₇ on 4H-SiC", "family": "amorphous insulators on GaN and silicon carbide", "design": {"channel": "4H-SiC", "host": "Ti", "guest": "Ba", "share": 0.3, "nitrogen": 0}, "what": "one cell of amorphous Ti₀.₇Ba₀.₃O₁.₇", "formula": "Ba11Ti26O63", "method": "Quenched from the melt with the learned potential PET-MAD, which also gave the vibrations, and relaxed with its cell in r²SCAN (our DFT code). The gap with vibrations is from one snapshot, so its difference from the gap at rest is noisy. A gap is at Γ. It passes over one filled level for every 20 anions, and up to as many empty ones that are spread over fewer than ten atoms. The number of empty levels that are passed over is 0 in r²SCAN, 0 in HSE06, and in dielectric-dependent PBE0 0 at rest and 3 in the snapshot. So those four gaps may not all end on the same level. With no empty level passed over in each, and the same filled ones, the gaps would be 3.37, 4.55, 5.35 and 5.09 eV. Our DFT code is version 0.2.0, and VASP is version 6.6.1, in our patched build r10. PET-MAD gives forces in two ways, as the gradient of its energy and by a quicker direct prediction, which needn't agree with it. This cell was quenched with the gradient, and the glasses in the method's own check against measurements with the direct forces. The optical permittivity is from r²SCAN in VASP.", "check_against_measurements": {"summary": "Barriers for holes were compared with 18 photoemission values from three groups, mostly of simple oxides on GaN. A change of insulator within one group's values was 0.63 eV off, against 1.03 eV for predicting no change, but among the metal oxides alone it was hardly better than predicting no change. Barriers for electrons failed the same check (1.6 eV off, no better than no change), and oxynitrides, the interface's own dipole and the other properties are unchecked.", "properties": {"barrier for holes": {"bar": "missed, with an error in a change of 0.63 eV, where 0.5 was allowed and predicting no change gives 1.03", "least_change_taken_as_resolved": "0.65 eV"}}, "failed": {"barrier for electrons": "an error in a change of 1.63 eV, against a bar of 0.50 and 1.60 for predicting no change"}}, "known_limit": "Against 12 measured cases on GaN and SiC, ten of this method's conduction edges were within about 0.8 eV, as often high as low. MgO's was about 3 eV too low, and that of an oxide of Al and Ti 1.5 eV too high. So a change in the barrier for electrons between insulators was no better than predicting none.", "caveats": ["By our own rule, a cell is partly crystallised if its cations' strongest Bragg peak is over half a perfect crystal's. Glassy ones have 0.15 to 0.4 of it, and some lie between.", "The hybrid's gaps of these glasses can miss those of real films by about 2 eV either way. Silica's is 9.9 eV against a measured 8.9 (Afanas'ev and Stesmans, 2000), and MgO's barriers on GaN are 2.3 eV for holes and 0.1 for electrons, against a measured 1.2 and 2.8 (Supardan and colleagues, 2019)."], "quench_ps": 13.8, "partly_crystallised": false, "density_g_cm3": 4.059, "optical_permittivity_zz": 3.963, "gap_ev": {"r2scan": 3.374, "hse06": 4.555, "dielectric_dependent_pbe0": 5.346, "dielectric_dependent_pbe0_with_vibrations": 5.301}, "cations": {"Ba": {"anions_around": 6.727, "median_bond_angstrom": 2.765}, "Ti": {"anions_around": 5.346, "median_bond_angstrom": 1.931}}, "largest_force_left_ev_angstrom": 0.054, "structure_from_learned_potential": {"lattice_angstrom": [[11.643, 0.0, 0.0], [0.0, 11.643, 0.0], [0.0, 0.0, 11.643]], "sites_fractional": [["Ba", 0.6834, 0.7217, 0.328], ["Ba", 0.6013, 0.0005, 0.1222], ["Ba", 0.493, 0.9677, 0.5451], ["Ti", 0.3962, 0.1869, 0.3535], ["Ti", 0.1954, 0.5522, 0.1496], ["O", 0.1302, 0.4095, 0.1768], ["O", 0.123, 0.5996, 0.0169], ["Ti", 0.8419, 0.2033, 0.077], ["O", 0.2095, 0.4965, 0.8178], ["O", 0.6208, 0.2827, 0.7686], ["O", 0.3304, 0.6998, 0.8763], ["O", 0.9695, 0.9652, 0.8109], ["O", 0.3262, 0.327, 0.2949], ["Ba", 0.7559, 0.4562, 0.6716], ["O", 0.8561, 0.8484, 0.4867], ["O", 0.1585, 0.824, 0.8697], ["O", 0.938, 0.7679, 0.931], ["O", 0.9384, 0.0532, 0.5797], ["Ti", 0.3899, 0.1445, 0.8459], ["O", 0.826, 0.1814, 0.4242], ["Ti", 0.6355, 0.1449, 0.8363], ["O", 0.8666, 0.7378, 0.7334], ["Ba", 0.1093, 0.2089, 0.5627], ["O", 0.9931, 0.0159, 0.3532], ["Ti", 0.8131, 0.1561, 0.5952], ["O", 0.4257, 0.2023, 0.4996], ["Ti", 0.2025, 0.8086, 0.5475], ["Ti", 0.1846, 0.6466, 0.8818], ["O", 0.7649, 0.5245, 0.2586], ["O", 0.6717, 0.6972, 0.8587], ["O", 0.2252, 0.1914, 0.1246], ["O", 0.541, 0.3978, 0.5865], ["O", 0.748, 0.6373, 0.5355], ["O", 0.6479, 0.1739, 0.5413], ["O", 0.2596, 0.6895, 0.2327], ["Ti", 0.2613, 0.3473, 0.769], ["Ti", 0.5248, 0.2566, 0.6294], ["O", 0.2176, 0.6511, 0.5572], ["O", 0.7393, 0.8342, 0.1528], ["O", 0.5437, 0.2094, 0.2866], ["Ti", 0.8706, 0.8218, 0.0797], ["O", 0.2246, 0.1494, 0.3587], ["O", 0.7714, 0.1047, 0.7494], ["O", 0.6466, 0.0033, 0.3674], ["O", 0.86, 0.5133, 0.8588], ["Ti", 0.6275, 0.8413, 0.8086], ["Ti", 0.2414, 0.9894, 0.3598], ["Ti", 0.9344, 0.1507, 0.3048], ["O", 0.9833, 0.1705, 0.1529], ["O", 0.3074, 0.8553, 0.6688], ["Ti", 0.8571, 0.0452, 0.8852], ["O", 0.3015, 0.0145, 0.8698], ["O", 0.0801, 0.6537, 0.7612], ["Ba", 0.0336, 0.38, 0.9476], ["O", 0.3756, 0.2435, 0.7064], ["O", 0.5175, 0.0857, 0.7406], ["O", 0.3168, 0.8451, 0.4311], ["O", 0.2389, 0.4161, 0.6145], ["O", 0.4796, 0.8558, 0.8526], ["Ti", 0.7872, 0.766, 0.6003], ["Ti", 0.6743, 0.1471, 0.3662], ["Ti", 0.8277, 0.6558, 0.8886], ["O", 0.7254, 0.1524, 0.9768], ["O", 0.2019, 0.9096, 0.234], ["O", 0.8796, 0.9729, 0.0288], ["O", 0.0142, 0.4974, 0.5828], ["Ba", 0.4961, 0.6649, 0.0223], ["Ti", 0.1388, 0.5416, 0.6478], ["Ti", 0.7581, 0.4987, 0.1098], ["Ti", 0.1798, 0.2684, 0.2413], ["O", 0.9363, 0.1712, 0.9365], ["O", 0.3231, 0.2783, 0.9069], ["O", 0.0608, 0.8417, 0.6301], ["O", 0.6531, 0.8427, 0.6503], ["O", 0.8089, 0.643, 0.0508], ["O", 0.6138, 0.4823, 0.0699], ["O", 0.0346, 0.2665, 0.3478], ["O", 0.9927, 0.8239, 0.1749], ["O", 0.3972, 0.0262, 0.3368], ["Ti", 0.1055, 0.7651, 0.2673], ["Ba", 0.4476, 0.3286, 0.0886], ["Ba", 0.1141, 0.0162, 0.0356], ["Ti", 0.0138, 0.8161, 0.7844], ["O", 0.8417, 0.3591, 0.0806], ["O", 0.0662, 0.616, 0.2527], ["O", 0.4688, 0.6685, 0.3715], ["O", 0.1345, 0.2723, 0.7729], ["O", 0.7009, 0.9502, 0.8851], ["O", 0.1641, 0.9812, 0.504], ["Ti", 0.9918, 0.9346, 0.4934], ["Ba", 0.3828, 0.4846, 0.4592], ["O", 0.0833, 0.7955, 0.4171], ["Ba", 0.9526, 0.4775, 0.3684], ["O", 0.5058, 0.1438, 0.9504], ["Ti", 0.383, 0.7677, 0.2971], ["Ti", 0.3188, 0.859, 0.8213], ["O", 0.8799, 0.2822, 0.6249], ["O", 0.3349, 0.5199, 0.0994], ["O", 0.4801, 0.8156, 0.1904], ["O", 0.7749, 0.1535, 0.22]]}, "structure_after_r2scan": {"lattice_angstrom": [[11.136, 0.054, -0.207], [0.054, 11.813, -0.055], [-0.207, -0.055, 11.708]], "sites_fractional": [["Ba", 0.7291, 0.7506, 0.3154], ["Ba", 0.5813, 0.0055, 0.0937], ["Ba", 0.4971, 0.9508, 0.5274], ["Ti", 0.3725, 0.1629, 0.3337], ["Ti", 0.2058, 0.5547, 0.1761], ["O", 0.144, 0.397, 0.161], ["O", 0.1629, 0.5886, 0.0246], ["Ti", 0.8601, 0.1883, 0.0763], ["O", 0.2301, 0.5033, 0.8178], ["O", 0.6137, 0.2902, 0.7486], ["O", 0.3613, 0.6983, 0.8823], ["O", 0.9904, 0.9617, 0.8287], ["O", 0.2983, 0.3126, 0.336], ["Ba", 0.7256, 0.4687, 0.6722], ["O", 0.8432, 0.8623, 0.5012], ["O", 0.1766, 0.8187, 0.883], ["O", 0.9432, 0.762, 0.948], ["O", 0.9437, 0.069, 0.5913], ["Ti", 0.3854, 0.1481, 0.8321], ["O", 0.8259, 0.1776, 0.4231], ["Ti", 0.6372, 0.162, 0.8239], ["O", 0.8612, 0.7426, 0.7483], ["Ba", 0.1364, 0.2077, 0.5584], ["O", 0.0015, 0.0155, 0.3725], ["Ti", 0.8084, 0.1693, 0.5918], ["O", 0.4121, 0.16, 0.4868], ["Ti", 0.213, 0.8088, 0.5567], ["Ti", 0.2094, 0.6484, 0.8917], ["O", 0.7526, 0.5204, 0.2639], ["O", 0.669, 0.682, 0.8653], ["O", 0.274, 0.1801, 0.1623], ["O", 0.5184, 0.3772, 0.5532], ["O", 0.7494, 0.6421, 0.5274], ["O", 0.6426, 0.1585, 0.5295], ["O", 0.2465, 0.7141, 0.2143], ["Ti", 0.2561, 0.3555, 0.7621], ["Ti", 0.5063, 0.241, 0.604], ["O", 0.2197, 0.6535, 0.5641], ["O", 0.7165, 0.8251, 0.1022], ["O", 0.53, 0.1879, 0.2757], ["Ti", 0.8705, 0.8399, 0.0705], ["O", 0.2004, 0.1264, 0.3583], ["O", 0.783, 0.1145, 0.7517], ["O", 0.6521, 0.9908, 0.3498], ["O", 0.8676, 0.5126, 0.8433], ["Ti", 0.6465, 0.8297, 0.8154], ["Ti", 0.1997, 0.9747, 0.3729], ["Ti", 0.9422, 0.1481, 0.3124], ["O", 0.0149, 0.1716, 0.1689], ["O", 0.3244, 0.8463, 0.6811], ["Ti", 0.8704, 0.0483, 0.8818], ["O", 0.3058, 0.0178, 0.8593], ["O", 0.0873, 0.6568, 0.7761], ["Ba", 0.0329, 0.3892, 0.9464], ["O", 0.357, 0.2385, 0.6922], ["O", 0.5208, 0.0917, 0.7303], ["O", 0.3059, 0.8378, 0.4365], ["O", 0.2348, 0.4253, 0.6095], ["O", 0.5041, 0.8712, 0.8723], ["Ti", 0.789, 0.7632, 0.6056], ["Ti", 0.6726, 0.1334, 0.3545], ["Ti", 0.8307, 0.6433, 0.9008], ["O", 0.7373, 0.1426, 0.9705], ["O", 0.1653, 0.9028, 0.2364], ["O", 0.9013, 0.9879, 0.0495], ["O", 0.9997, 0.5244, 0.5948], ["Ba", 0.5195, 0.6763, 0.053], ["Ti", 0.1385, 0.5513, 0.6543], ["Ti", 0.7528, 0.477, 0.1187], ["Ti", 0.1643, 0.2654, 0.2398], ["O", 0.9597, 0.1697, 0.9458], ["O", 0.3108, 0.2736, 0.8988], ["O", 0.0524, 0.8381, 0.642], ["O", 0.6456, 0.827, 0.6563], ["O", 0.8146, 0.6038, 0.0516], ["O", 0.6041, 0.468, 0.0648], ["O", 0.0307, 0.2743, 0.358], ["O", 0.9468, 0.7872, 0.2039], ["O", 0.3697, 0.9972, 0.3141], ["Ti", 0.0919, 0.7554, 0.2788], ["Ba", 0.4308, 0.3304, 0.0913], ["Ba", 0.153, 0.0195, 0.037], ["Ti", 0.0198, 0.81, 0.7941], ["O", 0.8447, 0.3414, 0.0865], ["O", 0.0915, 0.5942, 0.2917], ["O", 0.4962, 0.7711, 0.2683], ["O", 0.1149, 0.3, 0.7608], ["O", 0.7457, 0.9293, 0.8803], ["O", 0.1657, 0.9791, 0.5323], ["Ti", 0.9889, 0.9416, 0.5196], ["Ba", 0.3635, 0.5029, 0.4382], ["O", 0.078, 0.8071, 0.4242], ["Ba", 0.9307, 0.4684, 0.3969], ["O", 0.5114, 0.1602, 0.9366], ["Ti", 0.3577, 0.8417, 0.2349], ["Ti", 0.3376, 0.858, 0.8338], ["O", 0.8571, 0.3045, 0.6086], ["O", 0.3562, 0.5155, 0.2], ["O", 0.3777, 0.8831, 0.0929], ["O", 0.7871, 0.143, 0.2186]]}, "run_times": ["r²SCAN and HSE06 on the channel's crystal in our DFT code (8 atoms): 8 s on 16 vCPUs (Intel Xeon).", "melt and quench of the insulator on the channel with PET-MAD, 10 runs (272 atoms): 665 to 1,252 s each on 16 vCPUs (AMD EPYC, Intel Xeon).", "r²SCAN relaxation of the stack in our DFT code, 10 runs (368 atoms): 292 to 510 s each on 16 vCPUs (Intel Xeon).", "melt, quench and vibrations of the glass with PET-MAD, on its energy's gradient, 6 runs (100 atoms): 2,060 to 2,357 s each on 4 vCPUs (Intel Xeon).", "r²SCAN relaxation of the glass in our DFT code, 6 runs (100 atoms): 282 to 665 s each on 16 vCPUs (AMD EPYC, Intel Xeon).", "levels of the glass in our DFT code, once with HSE06 and twice with dielectric-dependent PBE0, 6 runs (100 atoms): 303 to 788 s each on 16 vCPUs (AMD EPYC, Intel Xeon)."]}